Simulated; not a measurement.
{"material": "Fm-3m ZrN(100) on Cmmm Nb₅B₆(010)", "family": "joints between two conductors", "design": {"substrate": "Nb5B6", "film": "ZrN", "fit": 1}, "method": "One abrupt interface between two stoichiometric slabs in vacuum, at 0 K, with the film strained to the substrate. Indices are on the axes of each space group's standard setting. Each crystal was relaxed beforehand in r²SCAN+rVV10 in VASP. The learned potential PET-MAD ranked its faces and endings, and with D3 chose the arrangement, and but for magnetic metals and some other magnets set the film's thinning and inner displacements and each slab's far face, which DFT holds as they are. r²SCAN+rVV10 in our DFT code (PAW, 480 eV, dipole correction) relaxed up to 6 Å on each side of the interface, and the same atoms of each slab alone, for up to three pairs of endings. The values are those of the pair with the highest work of separation less the cost of its two cuts, which is the potential's less what the bare slabs gain in DFT.", "check_against_measurements": {"summary": "The works were compared with published values for 30 pairs. The 6 pairs of solid elements, whose values rest on estimated surface energies, were 0.27 J/m² off (root mean square), but the 24 of a metal on a carbide, nitride or boride, mostly measured as liquid drops and then raised by 28% (the median by which the solid metals' calculated surface energies exceed their liquids' measured surface tensions), were 1.3 J/m² too high on average, and their differences hardly beat predicting none (1.15 against 1.26 J/m²). The work functions of 41 faces, nearly all of elements, were 0.31 eV off, and 0.11 eV too low on average. Works between other compounds, and the distance, are unchecked. About a fifth of the library was added after this comparison: most of its magnets, ordered alloys and semimetals, every crystal of over 24 atoms, and those with Pr, Nd or a noble gas.", "properties": {"work of separation": {"bar": "missed, with an error in a change of 1.18 J/m², against a bar of 0.45 and 1.44 for predicting no change", "least_change_taken_as_resolved": "1.45 J/m²"}, "contact potential": {"bar": "missed, with an error in a change of 0.41 eV, against a bar of 0.30 and 0.82 for predicting no change", "least_change_taken_as_resolved": "0.45 eV"}}}, "warnings": ["Nothing tests whether the two crystals would react, or whether this interface could be grown. Other faces, endings or oxygen contents can give very different values."], "substrate": {"formula": "Nb5B6", "space_group": "Cmmm", "lattice_lengths_A": [3.152, 22.757, 3.299], "face": "(010)", "cells_in_the_ending": 1, "outer_planes_before_relaxing": "Nb, B at 0.7 Å, B at 1.8 Å, Nb at 2.5 Å", "bare_work_function_eV": 4.07}, "film": {"formula": "ZrN", "space_group": "Fm-3m", "lattice_lengths_A": [4.58, 4.58, 4.58], "face": "(100)", "cells_in_the_ending": 1, "outer_planes_before_relaxing": "ZrN, ZrN at 2.3 Å", "note": "The lattice lengths are the unstrained crystal's, and the bare levels the strained film's.", "bare_work_function_eV": 2.14}, "fit": "1 cell of ZrN(100) on 1 of Nb₅B₆(010), with [01-1] along [100], in 10.4 Å² and 34 atoms; the film is strained by +1.9% and −2.7% in the plane and +0.3% along its normal", "values": {"work_of_separation_J_per_m2": 5.57, "shortest_distance_across_A": 2.21, "contact_potential_eV": -1.93}, "standard_errors": {"work_of_separation_J_per_m2": 0.01}, "definitions": {"work_of_separation_J_per_m2": "The energy to part the interface into two relaxed slabs, with the film still strained.", "shortest_distance_across_A": "The shortest distance between an atom of the substrate and one of the film.", "contact_potential_eV": "The film's work function less the substrate's, on the bare faces that join.", "standard_errors": "Rough allowances for tied endings, a field in a slab, charge in r²SCAN's bands or a semimetal's gap on the k-mesh. They aren't statistical, and leave out the method's own error."}, "search": ["the learned potential PET-MAD, with D3's dispersion, relaxed 32 placings of 2 pairs of endings, and has a work of separation of 5.33 J/m² for this one", "Nb₅B₆ ends, before relaxing and in one cell of its face, in Nb, B at 0.7 Å, B at 1.8 Å, Nb at 2.5 Å", "ZrN ends, before relaxing and in one cell of its face, in ZrN, ZrN at 2.3 Å"], "other_endings": ["in the same DFT with Nb₅B₆ ending in Nb, B at 0.7 Å, B at 1.7 Å, Nb at 2.6 Å, which ranks 0.02 J/m² behind: contact potential −1.94 eV and work of separation 5.55 J/m² (its joined cell's furthest atom, of Zr, moved 0.09 Å)", "another pair of endings ties with the first, in this ranking or in the potential's alone, so its values could have come first"], "bonding": "shortest distance across 2.21 Å (N–Nb, the film's atom first); contacts within 1.17 times their covalent radii and 0.7 Å of both atoms' shortest: N–Nb 9.6 per nm² at 2.21 Å, Zr–B 9.6 per nm² at 2.75 Å", "structure": {"cell_A": [[3.152, 0.0, 0.0], [0.0, 3.299, 0.0], [0.0, 0.0, 48.0]], "symbols": "Nb B B Nb B B Nb Nb B B Nb Nb B B Nb B B Nb Nb B B Nb Zr N Zr N Zr N Zr N Zr N Zr N", "substrate_atoms": 22, "positions_from_the_learned_potential_A": [[1.57, 3.3, 6.75], [3.15, 1.65, 7.45], [1.57, 1.65, 8.4], [3.15, 3.3, 9.3], [1.57, 1.65, 10.2], [3.15, 1.65, 11.15], [1.58, 0.0, 11.88], [0.0, 1.65, 13.7], [1.58, 0.0, 14.45], [3.15, 0.0, 15.49], [1.58, 1.65, 16.24], [0.0, 0.0, 18.06], [1.58, 1.65, 18.8], [0.0, 1.65, 19.76], [1.58, 0.0, 20.66], [3.15, 1.65, 21.56], [1.58, 1.65, 22.52], [0.0, 3.3, 23.25], [1.58, 1.65, 25.08], [0.0, 3.3, 25.84], [1.58, 0.0, 26.86], [0.0, 1.65, 27.59], [0.0, 1.65, 41.05], [1.58, 3.3, 41.25], [1.58, 3.29, 38.86], [0.01, 1.64, 38.89], [0.0, 1.65, 36.58], [1.58, 3.3, 36.58], [1.58, 3.3, 34.28], [0.0, 1.65, 34.28], [0.0, 1.65, 32.0], [1.58, 3.3, 31.97], [1.58, 3.3, 29.64], [0.0, 1.65, 29.77]], "relaxed_positions_A": [[1.57, 3.3, 6.75], [3.15, 1.65, 7.45], [1.57, 1.65, 8.4], [3.15, 3.3, 9.3], [1.57, 1.65, 10.2], [3.15, 1.65, 11.15], [1.58, 0.0, 11.88], [0.0, 1.65, 13.7], [1.58, 0.0, 14.45], [3.15, 0.0, 15.49], [1.58, 1.65, 16.24], [0.0, 0.0, 18.06], [1.58, 1.65, 18.8], [0.0, 1.65, 19.76], [1.58, 0.0, 20.66], [3.15, 1.65, 21.56], [1.58, 1.65, 22.52], [0.0, 3.3, 23.26], [1.58, 1.65, 25.08], [0.0, 3.3, 25.85], [1.58, -0.0, 26.88], [0.0, 1.65, 27.61], [0.0, 1.65, 41.09], [1.58, 3.3, 41.29], [1.58, 3.3, 38.9], [0.0, 1.65, 38.93], [0.0, 1.65, 36.62], [1.58, 3.3, 36.62], [1.58, 3.3, 34.32], [0.0, 1.65, 34.32], [0.0, 1.65, 32.04], [1.58, 3.3, 31.98], [1.58, 3.3, 29.63], [0.0, 1.65, 29.82]], "largest_force_eV_per_A": 0.014}, "run_times": ["structure search with the learned potential PET-MAD and D3 (34 atoms): 100 s on 16 vCPUs (Intel Xeon).", "r²SCAN+rVV10 relaxation of a slab in our DFT code, 5 runs (12 to 34 atoms): 21 to 66 s each on 16 vCPUs (AMD EPYC, Intel Xeon).", "r²SCAN+rVV10 single point of a slab in our DFT code, 5 runs (12 to 34 atoms): 21 to 105 s each on 16 vCPUs (Intel Xeon)."]}